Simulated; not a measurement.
{"formula": "Li3NdEr2Se6", "space_group": "C2/m", "property": "relaxed structure and formation energy", "method": {"name": "r²SCAN", "program": "our DFT code", "known_error": "On compounds of trivalent lanthanides with 4f in the core in our tests, it missed measured volumes by 1.5% and five formation enthalpies by 0.1 eV per atom on average. Its competing phases and elements may have used any of our builds. Put on one zero, their energies agreed within 0.13 meV per atom in nine of ten, but about one magnetic run in fifty ended in another state."}, "notes": ["A learned potential took the relaxation's first steps, and DFT finished it. No distortion of lower symmetry was looked for, except any that an order of spins or orbitals brings, so the crystal may be unstable against one.", "The hull is built from a list of measured and predicted phases of these elements, in the same method. Most of those were relaxed by a learned potential and then loosely by DFT, which in a few left the potential's cell as it was.", "A label such as Li1 counts that element's sites, in the structure's order.", "The formation energy is relative to bcc Li, double hcp Nd, hcp Er (taken without spin, though weak 5d moments would lower that metal by about 20 meV per atom in r²SCAN with 4f frozen) and trigonal Se.", "Our list of phases has no other structure of this formula, so none was compared.", "Nd and Er are calculated as trivalent, with their 4f electrons held in the core, so those moments and levels are left out. Their PAW files are pslibrary's, regenerated with an added f projector that was set by agreement with VASP.", "Holding 4f in the core leaves false steps in formation energy from one lanthanide to the next. The energy above the hull mostly cancels these steps. A frozen 4f shell overstates the lanthanides' contraction. In our r²SCAN tests against measured cells, insulators' volumes were typically 2% too large with Pr or Nd and 1 to 2% too small with Dy to Tm, against 0.5% too large with Y, La or Lu.", "The gap in r²SCAN is typically 20 to 30% too narrow, by our tests."], "structure": {"cell": {"a": 7.066, "b": 12.247, "c": 6.91, "beta": 109.89}, "sites": [["Li", "2a", 0, 0, 0], ["Li", "4g", 0, 0.3305, 0], ["Nd", "2d", 0, 0.5, 0.5], ["Er", "4h", 0, 0.1666, 0.5], ["Se", "4i", 0.2398, 0, 0.7533], ["Se", "8j", 0.2442, 0.1722, 0.2486]], "relaxed_in": "r²SCAN", "before_relaxation": {"source": "a calculated one from the Alexandria database", "space_group": "C2/m", "cell": {"a": 7.094, "b": 12.29, "c": 6.92, "beta": 109.96}, "sites": [["Li", "2a", 0, 0, 0], ["Li", "4g", 0, 0.332, 0], ["Nd", "2d", 0, 0.5, 0.5], ["Er", "4h", 0, 0.1666, 0.5], ["Se", "4i", 0.2414, 0, 0.7552], ["Se", "8j", 0.2438, 0.1718, 0.2467]]}}, "values": {"formation_energy_eV_per_atom": -1.943, "energy_above_hull_meV_per_atom": 4, "band_gap_eV": 1.93, "gap_is_direct": false, "least_direct_gap_eV": 2.45, "density_g_per_cm3": 5.75, "volume_Å3_per_atom": 23.43, "magnetic_order_without_4f_moments": "none", "dimensions_of_bonding": 3, "is_polar": false, "nearest_neighbours_Å": {"Li–Se": 2.77, "Er–Se": 2.84, "Nd–Se": 2.93}, "neighbours": {"Li1": "6 Se (2 at 2.78 and 4 at 2.89 Å) [LiSe₆ octahedron, angles 86 to 94°]", "Li2": "6 Se (2 at 2.77, 2 at 2.89 and 2 at 2.91 Å) [LiSe₆ octahedron]", "Nd": "6 Se (4 at 2.93 and 2 at 2.94 Å) [NdSe₆ octahedron]", "Er": "6 Se at 2.84 Å [ErSe₆ octahedron]", "Se1": "3 Li (1 at 2.78 and 2 at 2.91 Å), 2 Er at 2.84 Å and 1 Nd at 2.94 Å", "Se2": "3 Li (1 at 2.77 and 2 at 2.89 Å), 2 Er at 2.84 Å and 1 Nd at 2.93 Å"}, "shortest_distances_of_other_pairs_Å": {"Li–Er": 4.0}, "lowest_mixture_of_other_formulas": [{"formula": "LiErSe2", "space_group": "R-3m", "share_of_atoms": 0.667, "formation_energy_eV_per_atom": -1.961, "structure_is_from": "the Materials Project"}, {"formula": "Nd2Se3", "space_group": "Pnma", "share_of_atoms": 0.208, "formation_energy_eV_per_atom": -2.213, "structure_is_by_analogy": true}, {"formula": "Li2Se", "space_group": "Fm-3m", "share_of_atoms": 0.125, "formation_energy_eV_per_atom": -1.429, "structure_is_from": "the Materials Project"}], "energy_above_that_mixture_meV_per_atom": 4}, "notes_on_the_results": {"notes": ["Through its 6 Se, each Li shares edges with 6 Li, 2 Nd and 4 Er, and corners with 2 Nd and 4 Er. Through its 6 Se, Nd shares edges with 6 Li and 6 Er, and corners with 6 Li. Through its 6 Se, Er shares edges with 6 Li, 3 Nd and 3 Er, and corners with 6 Li.", "No moments survive from a start with parallel spins.", "The band gap is indirect, from Γ to the zone-boundary point k = (0, 1, 0). The least direct gap lies at the zone-boundary point k = (0.5, 0.5, −0.5). Here k is in the reciprocal axes of the conventional cell."]}, "run_times": {"relaxation_and_ground_state": ["The learned potential PET-OMat, first guess at the structure, which DFT may not use (12 atoms): 8 s on 4 vCPUs (Intel Xeon).", "Our DFT code, r²SCAN single point, 2 runs (12 atoms): 20 s (36 k-points, spin-polarised) and 36 s (135 k-points) on 4 vCPUs (Intel Xeon).", "Our DFT code, r²SCAN relaxation (12 atoms, 36 k-points, 5 steps): 22 s on 4 vCPUs (Intel Xeon).", "Our DFT code, r²SCAN single point with band energies (12 atoms, 36 k-points, bands at 65 k-points): 10 s on 16 vCPUs (Intel Xeon).", "Our DFT code, r²SCAN single point with band energies, 3 runs (12 atoms, 36 k-points): from 19 s (bands at 15 k-points) to 36 s (bands at 32 k-points) on 4 vCPUs (Intel Xeon), summing to 87 s.", "Together these used 14 vCPU-minutes."]}}